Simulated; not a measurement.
{"formula": "Nb6PtSn", "space_group": "Pm-3", "property": "Bader charges", "method": {"name": "r²SCAN, with Bader's analysis of the density", "program": "our DFT code", "known_error": "In our tests on over 100 crystals, our DFT code's and VASP's mean charges of an element differed by 0.01 e in the median, and by about 0.3 e at most, in perchlorates, where our DFT code's match a calculation with all the electrons."}, "notes": ["A Bader charge is not an oxidation state: in a salt it's usually smaller, and in an alloy it also counts how the atoms share the space.", "Our own script averages the atoms' charges, and gives any maximum of the density on a bond between two like atoms of a non-metal or metalloid to those atoms.", "Electrons between the atoms, as in an electride, count as an atom's unless the density has a maximum there.", "The values leave out spin–orbit coupling."], "caution": "The crystal's structure or ground state is in some doubt; see the notes after the results.", "values": {"mean_charges_e": {"Nb": 0.5, "Pt": -2.0, "Sn": -1.02}, "mean_basin_volumes_Å3": {"Nb": 16.3, "Pt": 23.4, "Sn": 21.9}}, "structure": {"cell": {"a": 5.235}, "sites": [["Nb", "6f", 0.2436, 0, 0.5], ["Pt", "1a", 0, 0, 0], ["Sn", "1b", 0.5, 0.5, 0.5]], "relaxed_in": "r²SCAN", "starting_structure": "a calculated one from the Open Quantum Materials Database"}, "ground_state": {"method": "r²SCAN", "program": "our DFT code", "energy_above_hull_meV_per_atom": 41, "magnetic_order": "ferromagnetic", "kind_of_order_is_decided_in_this_method": false}, "notes_on_the_results": {"notes": ["The remaining notes are on the crystal's structure and ground state.", "The magnetic order is undecided, since the lowest states are too close to rank with confidence. DFT often gives a metal weak moments that the real one lacks, so this one's may not be real."]}, "run_times": {"this_property": ["Our DFT code, r²SCAN single point with Bader charges (8 atoms, 686 k-points, spin-polarised): 43 s on 4 vCPUs (AMD EPYC)."]}}